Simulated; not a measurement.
{"step": "CO2* → CO* + O*", "covered_by": "O*, 6 in the cell, or 5.5 a nm²", "face": "Ir(211)", "about": "Part of a network of reactions for the thermal atomic layer deposition of Ir on itself. The slab was cut from the crystal at rev-vdW-DF2's lattice (a = 3.859 Å), and is 8.5 Å thick, with its lowest 50% of atoms held. It has (111) terraces three atoms wide, between (100) steps. In rev-vdW-DF2's tests of this slab with Cl, CO and an adatom, a finer k-mesh than the energies' moved an energy of adsorption by up to 0.008 eV (0.4%), a wider cell (where the site was the same) by 0.009 eV (0.5%), and more held layers by 0.02 eV (1.2%), where the percentages are of those energies' mean size.", "method": "Plane-wave PAW DFT in our DFT code. rev-vdW-DF2 made the structures and vibrations, from starts that learned potentials proposed, and r²SCAN+rVV10, optB88-vdW and RPBE are single points on those structures. optB88-vdW is close kin to rev-vdW-DF2, so their agreement shows little. RPBE has no dispersion, so it binds large fragments too weakly, to the slab and to each other. A star marks what is adsorbed. Energies are electronic, with no zero-point energy unless they say so. PET-MAD ran with D3 dispersion. The slab is Ir72, with its lowest 36 atoms held, in a cell of 1.09 nm² by 25 Å, with a dipole correction. Its k-mesh is 2×2 shifted for structures and 3×3 shifted for energies, which are extrapolated from a Gaussian smearing of 0.2 eV. Each energy had a search for lower electronic states. rev-vdW-DF2's also tested for a magnet, and the other methods have spin only where it found one. In a bond or a structure the slab's atoms are marked (s) and the layer's (l), and z is from the slab's highest atom under the layer alone. Atoms count as bonded within 1.22 times the sum of their covalent radii plus 0.1 Å, and hollows of different stacking aren't told apart. Wavenumbers are with the slab held still, so by the reduced mass the stretch of a bond to one of its atoms is too low, by up to about half where that atom is much the lighter. The layer is held still too, so the stretch of a heavy atom's bond to one of its light atoms can be several times too low. The layer's copies are spectators, and whatever the equation names is added to them. Every structure has that same count, which stay whole on the slab but are arranged anew, and its energy is taken against the layer alone, as its own search arranged it, which needn't be the lowest way. What is added can squeeze the spectators into the rest of a small cell, which can cost more than on a wide face at this coverage. Only a metal atom that is added, bare or in a complex, may bond to spectators, and not if one of its ligands is their like. Any other bond to one counts as another species, and so as another step. Whether such a layer would form, or last at a process's temperature, isn't tested here. Each reactant and product is at its lowest found, in a cell of its own with the whole layer.", "the_layer_alone_in_rev-vdW-DF2": {"copies_by_their_bonds": {"O to 2 Ir": 4, "O to 3 Ir": 2}}, "search": "The learned potential PET-MAD began 18 scans and 40 guesses with the bonds half made, tried tops in 64 further arrangements of the spectators, and refined the lowest. DFT tried 2 of its lowest paths, and a lower one may exist. Moves between sites, of the spectators too, are taken to be faster than the step.", "known_errors": ["Against 15 barriers of small molecules on Ru, Rh, Ir and NiAl, derived from measurements (three are those of functionals that match molecular beams, one of them RPBE), the mean absolute error was 0.41 eV (46% of the mean size) in rev-vdW-DF2, 0.50 (55%) in r²SCAN+rVV10, 0.35 (39%) in optB88-vdW and 0.16 (18%) in RPBE. On average rev-vdW-DF2 put the 7 from the gas 0.56 eV (77%) too low, the 5 splittings on the surface 0.29 eV (31%) too low and the 3 recombinations 0.28 eV (22%) too high. In rev-vdW-DF2, 29 differences between them of over 0.2 eV (0.87 on average) were 58% off, and 86% had the right sign. So rev-vdW-DF2 missed our pass mark (0.2 eV and 25%, with differences under 50% off and 85% right in sign). RPBE met it. Trends between faces are barely tested. No measured case had a halogen, a precursor or a large ligand, or was on Mo or a silicide.", "That check is of clean faces. Among spectators only two values were checked, water's binding among O on Ru and CO's barrier to burning among O on Rh (with 0.44 of a layer, against the measured 0.5), and the mean absolute error was 0.18 eV (20% of the mean size) in rev-vdW-DF2, 0.33 (37%) in r²SCAN+rVV10, 0.18 (21%) in optB88-vdW and 0.27 (30%) in RPBE. These are too few for a pass.", "A lower arrangement may exist. A fragment that is no step's reactant has seldom had such a start.", "Of 161 random states and tops on covered faces, a search twice as long from another seed found one lower by over 0.1 eV for 29 (18%), by 1.12 eV at most, and only a higher one for 25. It found one for 1 of the 2 that had none.", "In 14 random cases with no spin in the narrower cells, VASP's r²SCAN+rVV10 gave the saddles' heights over their two ends within 0.008 eV of this program's on average (1.0% of their mean size), and 0.04 eV at worst."], "outcome": "The top is a saddle that was converged on DFT's forces, with a negative curvature along its mode. DFT relaxations from its two sides gave the structures before and after it. Those could stop at 0.05 eV/Å, so either may be a shelf and no true minimum.", "top_above_the_reactants_eV": {"covered": {"rev-vdW-DF2": 0.83, "r²SCAN+rVV10": 0.73, "optB88-vdW": 0.9, "RPBE": 1.39, "range": "0.66 eV, 69% of their mean size (0.17 eV without RPBE)"}, "clean": {"rev-vdW-DF2": 0.4, "r²SCAN+rVV10": 0.41, "optB88-vdW": 0.39, "RPBE": 0.54}}, "top_above_the_free_molecule_eV": {"covered": {"rev-vdW-DF2": 0.57, "r²SCAN+rVV10": 0.37, "optB88-vdW": 0.56, "RPBE": 1.51, "range": "1.14 eV, 151% of their mean size (0.20 eV without RPBE)", "signs": "agree"}, "clean": {"rev-vdW-DF2": -0.23, "r²SCAN+rVV10": -0.38, "optB88-vdW": -0.22, "RPBE": 0.48}}, "top_above_the_products_eV": {"covered": {"rev-vdW-DF2": 0.85, "r²SCAN+rVV10": 0.79, "optB88-vdW": 0.85, "RPBE": 1.39, "range": "0.60 eV, 62% of their mean size (0.06 eV without RPBE)"}, "clean": {"rev-vdW-DF2": 1.66, "r²SCAN+rVV10": 1.81, "optB88-vdW": 1.67, "RPBE": 1.84}}, "reaction_energy_eV": {"covered": {"rev-vdW-DF2": -0.03, "r²SCAN+rVV10": -0.06, "optB88-vdW": 0.05, "RPBE": 0.0, "range": "0.11 eV, of values near zero (0.11 eV without RPBE)", "signs": "differ"}, "clean": {"rev-vdW-DF2": -1.27, "r²SCAN+rVV10": -1.4, "optB88-vdW": -1.28, "RPBE": -1.3}}, "rise_of_the_top_from_the_clean_face_eV": {"rev-vdW-DF2": 0.8, "r²SCAN+rVV10": 0.75, "optB88-vdW": 0.78, "RPBE": 1.04, "range": "0.29 eV, 34% of their mean size (0.05 eV without RPBE)", "signs": "agree"}, "rates": {"about": "By transition-state theory, at kT/h over the highest in free energy of the top and the two sides, with no tunnelling, diffusion or count of equivalent paths. Where two fragments meet, a constant is per site, and is to be multiplied by both coverages. The adsorbate's atoms vibrate harmonically on a rigid slab, with imaginary modes and those under 50 cm⁻¹ raised to that, which understates the entropy of what is loosely bound. They leave out the layer's own vibrations and the entropy of its arrangements.", "°C": [200, 300, 400], "forward": {"rev-vdW-DF2_zero_point_change_to_the_top_eV": -0.05, "rev-vdW-DF2_prefactor_over_the_top_at_300_°C_per_s": "3.1e+10", "log10_rate_constant_per_s": {"rev-vdW-DF2": [2.2, 3.7, 4.7], "r²SCAN+rVV10": [3.3, 4.5, 5.4], "optB88-vdW": [1.5, 3.0, 4.1], "RPBE": [-3.7, -1.3, 0.5], "range": [7.0, 5.8, 4.9], "range_without_RPBE": [1.8, 1.5, 1.3]}}, "backward": {"rev-vdW-DF2_zero_point_change_to_the_top_eV": -0.02, "rev-vdW-DF2_prefactor_over_the_top_at_300_°C_per_s": "2.2e+12", "log10_rate_constant_per_s": {"rev-vdW-DF2": [3.5, 5.0, 6.1], "r²SCAN+rVV10": [4.2, 5.6, 6.7], "optB88-vdW": [3.5, 5.1, 6.2], "RPBE": [-2.2, 0.3, 2.1], "range": [6.4, 5.3, 4.6], "range_without_RPBE": [0.7, 0.6, 0.6]}}, "from_the_gas": {"about": "Of an ideal gas that is trapped at every collision, and then either leaves or takes this step, on 15 sites a nm². It assumes a free way to where the path begins, which may be a ready hole in the layer, so the real chance may be orders of magnitude lower.", "collisions_per_site_and_s_at_10_Pa": [12000.0, 11000.0, 10000.0], "log10_chance_per_collision_if_the_way_in_is_free": {"rev-vdW-DF2": [-9.4, -8.3, -7.4], "r²SCAN+rVV10": [-7.2, -6.4, -5.9], "optB88-vdW": [-9.2, -8.1, -7.3], "RPBE": [-19.4, -16.5, -14.5], "range": [12.2, 10.1, 8.6], "range_without_RPBE": [2.2, 1.9, 1.5]}}}, "in_rev-vdW-DF2": {"apart": {"CO2*": "it lies clear of the slab", "CO*": "C to 1 Ir", "O*": "O to 2 Ir"}, "along_the_path": {"before": {"eV_against_the_top_on_the_structures_mesh": -0.07, "parting_C2–O3_Å": 1.43, "bonded": "C to 1 Ir; O to 2 Ir"}, "top": {"eV_against_the_top_on_the_structures_mesh": 0.0, "parting_C2–O3_Å": 1.68, "bonded": "C to 1 Ir; O to 2 Ir"}, "after": {"eV_against_the_top_on_the_structures_mesh": -0.69, "parting_C2–O3_Å": 2.7, "bonded": "C to 1 Ir; O to 2 Ir"}}, "at_the_top": {"bonds_to_the_slab_Å": {"C2–Ir(s)": [2.01], "O3–Ir(s)": [2.01, 2.03]}, "own_bonds_Å": {"O1–C2": 1.17, "C2–O3": 1.68}, "bader_charge_e": -0.71, "bader_charges_e": {"O1": -1.08, "C2": 1.14, "O3": -0.78}, "work_function_eV": {"the_layer_alone": 6.39, "with_it": 6.59}, "wavenumbers_cm-1": "343i 69 195 284 368 453 497 620 1868", "to_the_nearest_spectators_Å": ["O3–O(l) 2.60", "O3–O(l) 3.20", "O1–O(l) 3.71"], "structure_Å": "O1 0.00 0.00 1.96; C2 0.35 -0.17 0.85; O3 0.41 -1.79 0.39; Ir(s) 1.00 0.80 -0.79; Ir(s) 0.71 -1.69 -1.60; Ir(s) -0.87 -3.36 0.17; O(l) 0.59 -4.24 1.23; O(l) 3.50 -2.58 0.24; O(l) -3.59 -0.63 1.28"}}, "notes": ["CO2* is bound differently on the clean face (C to 1 Ir; O to 1 Ir), so the two faces' values are of unlike states.", "In RPBE the reactant lies above the free molecule at this structure, so barriers and rates from that state mean little there."], "run_times": ["a search for a fragment's layers with the learned potential PET-MAD (94 atoms): 4,144 s on 16 vCPUs (AMD EPYC).", "anneals by molecular dynamics, and relaxations with a learned potential, and not DFT (78 atoms): 86 s on one shared H100.", "relaxations with a learned potential, and not DFT (78 atoms): 1 s on one shared H100.", "rev-vdW-DF2 relaxation of a slab in our DFT code, 5 runs (78 atoms): 64 to 192 s each on 16 vCPUs (AMD EPYC, Intel Xeon).", "rev-vdW-DF2 single point on a slab in our DFT code, with a search for lower electronic states, 3 runs (78 to 81 atoms): 34 to 429 s each on 16 vCPUs (AMD EPYC).", "a search for a fragment's poses with the learned potential PET-MAD (75 atoms): 327 s on 16 vCPUs (AMD EPYC).", "a search for a step's saddles with the learned potential PET-MAD, 2 runs (75 to 81 atoms): 751 to 1,137 s each on 16 vCPUs (AMD EPYC).", "a search for a fragment's poses among spectators with the learned potential PET-MAD (81 atoms): 393 s on 16 vCPUs (AMD EPYC).", "rev-vdW-DF2 search for a saddle and its ends in our DFT code, with the learned potential PET-MAD choosing the steps (81 atoms): 576 s on 16 vCPUs (AMD EPYC).", "r²SCAN+rVV10 single point on a slab in our DFT code, with a search for lower electronic states, 2 runs (78 to 81 atoms): 156 to 454 s each on 16 vCPUs (AMD EPYC, Intel Xeon).", "optB88-vdW single point on a slab in our DFT code, with a search for lower electronic states, 2 runs (78 to 81 atoms): 65 to 143 s each on 16 vCPUs (AMD EPYC, Intel Xeon).", "RPBE single point on a slab in our DFT code, with a search for lower electronic states, 2 runs (78 to 81 atoms): 61 to 172 s each on 16 vCPUs (AMD EPYC, Intel Xeon).", "rev-vdW-DF2 force constants of an adsorbate by finite differences in our DFT code (81 atoms): 306 s on 16 vCPUs (AMD EPYC)."]}